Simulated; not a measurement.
{"what": "The passage of one Pt atom through monolayer 1H-MoS₂ with O in place of both S atoms of one column.", "series": ["Metals through monolayer 1H-MoS₂ with O in place of both S atoms of one column (the metal changes)", "Pt through openings in monolayer 1H-MoS₂ (the opening changes)"], "method": "Plane-wave PAW DFT in our DFT code, with a smooth cutoff about 570 eV, Gaussian smearing of 0.01 eV, a dipole correction and a search for lower electronic states at each minimum and top. Structures, and every value that names no other method, are from r²SCAN+rVV10 on Γ alone, at its own lattice constant. The values of HSE06+rVV10, rev-vdW-DF2, RPBE are single points at those structures, and not their own minima or saddles. HSE06's rVV10 has our DFT code's own fitted damping. RPBE has no dispersion. Each value under energies includes the change that r²SCAN+rVV10 gave on a Γ-centred 3×3 k-mesh. The periodic cell is neutral, with one guest, and the sheet free-standing, with no substrate, metal film or field. Energies are static, with no zero-point or thermal terms, and with collinear spin and no spin–orbit coupling.", "search": "The learned potential PET-MAD-S 1.6 proposed the structures: it dropped the atom on up to ten spots of each face (or of one, where they're alike) and put it at 16 random places in the sheet, all within 2.4 Å of the defect's middle, and relaxed 15 ways through, of which 2 had their minima relaxed in DFT. The minima and tops given here were then relaxed in r²SCAN+rVV10, with every atom free and the cell fixed, the tops by a climbing elastic band. The atom was also dropped into the widest channel in r²SCAN+rVV10 itself. The path is the lowest over all those hops, which may be joined through copies by symmetry. Hops that looked far lower than the highest weren't climbed. No path was tried on which the atom stays behind in place of one of the sheet's, so a lower route may exist.", "lab_check": "The barriers are unchecked, as we found no measured one for a metal's passage through a known opening. Against related measurements, mostly on supported sheets or bulk crystals, r²SCAN+rVV10 missed two of our marks. Taking a top under the free atom's energy plus 0.3 eV as passable, it gave 4 of 5 reported outcomes (3 of them inferred with DFT's help), but not the only one that was blocked, Au at bilayer silica. For K on graphene it gave a binding 46% (0.46 eV) stronger, and a height just over 7% lower, than those on graphite, against marks of 25% and 7%. It met our marks on 6 bond lengths in graphene's holes (1.2% off on average; 4 are EXAFS fits of N-doped carbon powders) and on adatoms' sites and magnetism (5 of 6 right, but not Co's site).", "known_errors": "The search can miss a lower path or minimum. A second one, with other random starts and twice the effort, moved 5 of 58 random cases' barriers by over 0.1 eV: one down by 0.4 eV (53%), and four up by 8 to 14%. Another learned potential led DFT to a barrier over 0.1 eV lower in 2 of 27 (by 4 to 5%), and to such a deeper minimum in 1 of 28 (by 7% of its binding). Cells about twice as large moved 10 barriers by 0.05 eV on average (1.5% of their mean, but 45% of the smallest), and their binding energies by up to 7%, though the cases that depend most on the k-mesh weren't among them. In 4 cases VASP, on the same structures, differed by up to 0.02 eV in the barrier (at most 8%) and up to 0.13 eV in the binding energy (29% of that one).", "definitions": "A minimum counts if the guest has pulled none of the sheet's atoms from its place and lies within 3.2 Å of the defect's axis, or else only where no other was found. A landing is the lowest such one that an atom dropped from that side relaxed into, which can lie within the sheet, or at which the proposed paths stopped at over 2.1 Å from the middle on that side, if the way from there has the same top. A barrier is the path's top over that landing, so it leaves out the energy to get away again afterwards. The binding energy is the free atom's and the empty sheet's, less that of the deepest minimum that counts, which needn't lie on the path. A height is over the sheet's middle plane, as that lies about the atom. The solid metal is fcc Pt.", "empty_sheet": {"cell": "Mo27S52O2", "unstrained_lattice_constant_A": 3.172, "faces_are_alike": true, "widest_straight_channel_radius_to_the_nuclei_A": 1.77, "cell_moment_muB": {"r²SCAN+rVV10": 0.0, "HSE06+rVV10": 0.0, "rev-vdW-DF2": 0.0, "RPBE": 0.0}, "highest_filled_and_lowest_empty_level_from_the_upper_vacuum_eV": {"r²SCAN+rVV10": [-6.11, -4.48], "HSE06+rVV10": [-6.43, -4.36]}, "about": "This is the lowest form that was found from starts near the plain cut. One whose atoms have hopped to other sites could be lower.", "largest_move_as_the_opening_relaxed_A": 0.16}, "free_atom_moment_muB": {"r²SCAN+rVV10": 2.0, "HSE06+rVV10": 2.0, "rev-vdW-DF2": 2.0, "RPBE": 2.0}, "energies": {"barrier_from_above_eV": {"r²SCAN+rVV10": 3.75, "HSE06+rVV10": 3.22, "rev-vdW-DF2": 3.84, "RPBE": 4.31}, "binding_energy_eV": {"r²SCAN+rVV10": 2.81, "HSE06+rVV10": 2.57, "rev-vdW-DF2": 2.79, "RPBE": 1.88}, "top_over_the_free_atom_eV": {"r²SCAN+rVV10": 0.94, "HSE06+rVV10": 0.65, "rev-vdW-DF2": 1.05, "RPBE": 2.43}, "deepest_minimum_over_the_solid_metal_eV": {"r²SCAN+rVV10": 3.3}, "top_over_the_solid_metal_eV": {"r²SCAN+rVV10": 7.05}, "deepest_minimum_over_an_adatom_on_the_perfect_sheet_eV": {"r²SCAN+rVV10": 0.31, "HSE06+rVV10": 0.31, "rev-vdW-DF2": 0.29, "RPBE": 0.26}, "top_over_an_adatom_on_the_perfect_sheet_eV": {"r²SCAN+rVV10": 4.05, "HSE06+rVV10": 3.53, "rev-vdW-DF2": 4.13, "RPBE": 4.57}}, "agreement": {"barrier_from_above": "The 4 functionals span 1.09 eV (29% of r²SCAN+rVV10's value), and agree on the sign.", "binding_energy": "The 4 functionals span 0.93 eV (33% of r²SCAN+rVV10's value), and agree on the sign.", "top_over_the_free_atom": "The 4 functionals span 1.78 eV (189% of r²SCAN+rVV10's value), and agree on the sign."}, "rates": {"about": "log₁₀ of the passages a second of an atom at the upper landing, by Arrhenius's law with an assumed, and not calculated, attempt frequency of 10¹³ per second. It leaves out getting away on the far side, and the atom's leaving by easier ways.", "at_100_C": {"r²SCAN+rVV10": -37.6, "HSE06+rVV10": -30.5, "rev-vdW-DF2": -38.9, "RPBE": -45.2, "spread_in_decades": 14.7}, "at_400_C": {"r²SCAN+rVV10": -15.1, "HSE06+rVV10": -11.1, "rev-vdW-DF2": -15.7, "RPBE": -19.3, "spread_in_decades": 8.2}}, "landing_from_above": {"height_A": 2.77, "nearest_neighbours_A": {"S": [2.19, 2.19], "Mo": [2.78]}, "guest_hirshfeld_moment_muB": 0.0, "guest_bader_charge_e": 0.08, "largest_move_of_a_sheet_atom_A": 0.26, "cell_moment_muB": {"r²SCAN+rVV10": 0.0, "HSE06+rVV10": 0.0, "rev-vdW-DF2": 0.0, "RPBE": 0.0}, "highest_filled_and_lowest_empty_level_from_the_upper_vacuum_eV": {"r²SCAN+rVV10": [-5.74, -4.31], "HSE06+rVV10": [-6.07, -4.2]}}, "top_of_the_path": {"height_A": 0.13, "nearest_neighbours_A": {"S": [2.25, 2.29, 2.39, 2.58], "Mo": [2.42, 2.63, 2.77, 2.97]}, "guest_hirshfeld_moment_muB": 0.1, "guest_bader_charge_e": -0.1, "sheet_bonds_opened": ["Mo–S from 2.40 to 4.25 Å", "Mo–S from 2.40 to 3.98 Å"], "sheet_bonds_made": ["Mo–S from 3.86 to 2.48 Å", "Mo–S from 3.86 to 2.50 Å"], "largest_move_of_a_sheet_atom_A": 1.45, "cell_moment_muB": {"r²SCAN+rVV10": 0.0, "HSE06+rVV10": 0.0, "rev-vdW-DF2": 0.0, "RPBE": 0.0}, "highest_filled_and_lowest_empty_level_from_the_upper_vacuum_eV": {"r²SCAN+rVV10": [-5.13, -4.84], "HSE06+rVV10": [-5.42, -4.72]}, "energy_of_bending_the_sheet_alone_eV": 7.18}, "lower_minimum_away_from_the_opening": {"under_the_deepest_that_counts_eV": 0.34, "height_A": 2.7, "from_the_axis_A": 4.77, "nearest_neighbours_A": {"S": [2.27, 2.29, 2.29], "Mo": [2.7]}}, "path": {"about": "From above to below, in r²SCAN+rVV10, without the finer mesh. Energies count from the landing from above, and the images' include the smearing's entropy.", "steps": [{"minimum_eV": 0.0, "height_A": 2.77, "nearest_neighbours_A": {"S": [2.19, 2.19], "Mo": [2.78]}}, {"hop": "not climbed, as it looked far lower than the highest"}, {"minimum_eV": 0.16, "height_A": 3.58, "nearest_neighbours_A": {"S": [2.05]}}, {"hop": "climbed", "top_eV": 3.74, "images_height_A": [3.58, 2.92, 1.77, 0.83, 0.13, -0.87, -2.1, -3.11, -3.58], "images_eV": [0.16, 0.06, 1.19, 3.48, 3.75, 3.59, 0.66, 0.19, 0.16], "images_cell_moment_muB": [0, 0, 0, 0, 0, 0, 0, 0, 0], "its_dips_relaxed": [{"minimum_eV": 0.0, "height_A": 2.76, "nearest_neighbours_A": {"S": [2.19, 2.19], "Mo": [2.77]}}]}, {"minimum_eV": 0.16, "height_A": -3.58, "nearest_neighbours_A": {"S": [2.05]}}, {"hop": "not climbed, as it looked far lower than the highest"}, {"minimum_eV": 0.0, "height_A": -2.77, "nearest_neighbours_A": {"S": [2.19, 2.19], "Mo": [2.78]}}], "crosses_this_far_from_the_axis_A": 2.7, "higher_paths_tops_eV": [4.47]}, "structures": {"about": "Cartesian positions in Å, from r²SCAN+rVV10, of the guest and of 24 of the sheet's atoms about its way.", "cell": [[14.276, 8.242, 0.0], [-14.276, 8.242, 0.0], [0.0, 0.0, 17.0]], "empty": ["Mo 3.14 -1.81 0.00", "Mo 1.46 0.84 0.00", "S 3.10 0.01 1.55", "S 3.10 0.01 -1.55", "Mo -1.46 0.84 0.00", "O 0.00 0.00 1.17", "O 0.00 0.00 -1.17", "S -1.56 2.68 1.55", "S -1.56 2.68 -1.55", "S 1.56 2.68 1.55", "S 1.56 2.68 -1.55", "Mo -1.57 -4.55 0.00", "S 0.00 -5.49 1.56", "S 0.00 -5.49 -1.56", "Mo -3.14 -1.81 0.00", "S -1.54 -2.69 1.55", "S -1.54 -2.69 -1.55", "Mo 1.57 -4.55 0.00", "Mo 0.00 -1.69 0.00", "S 1.54 -2.69 1.55", "S 1.54 -2.69 -1.55", "S -4.74 -2.74 -1.56", "S -3.10 0.01 1.55", "S -3.10 0.01 -1.55"], "landing_from_above": ["Pt 0.00 -2.17 2.86", "Mo 3.18 -1.80 0.03", "Mo 1.47 0.85 0.01", "S 3.12 0.04 1.56", "S 3.10 0.01 -1.55", "Mo -1.47 0.85 0.01", "O 0.00 0.08 1.21", "O 0.00 -0.04 -1.12", "S -1.57 2.70 1.54", "S -1.56 2.67 -1.57", "S 1.57 2.70 1.54", "S 1.56 2.67 -1.57", "Mo -1.58 -4.56 0.05", "S 0.00 -5.50 1.58", "S 0.00 -5.46 -1.52", "Mo -3.18 -1.80 0.03", "S -1.74 -2.78 1.69", "S -1.51 -2.67 -1.45", "Mo 1.58 -4.56 0.04", "Mo 0.00 -1.68 0.13", "S 1.74 -2.78 1.69", "S 1.51 -2.67 -1.45", "S -4.74 -2.73 -1.56", "S -3.12 0.04 1.56", "S -3.10 0.01 -1.55"], "top_of_the_path": ["Pt -0.34 -2.71 0.18", "Mo 3.38 -2.02 -0.03", "Mo 1.56 1.50 -0.04", "S 2.97 0.01 1.46", "S 2.98 -0.03 -1.53", "Mo -1.34 1.00 0.00", "O 0.19 0.50 1.17", "O 0.19 0.47 -1.22", "S -1.53 2.79 1.54", "S -1.55 2.77 -1.57", "S 1.60 3.09 1.63", "S 1.59 3.09 -1.70", "Mo -1.86 -4.85 0.07", "S -0.06 -5.59 1.57", "S -0.08 -5.56 -1.50", "Mo -3.22 -1.97 0.08", "S -1.96 -3.10 1.76", "S -1.82 -3.03 -1.48", "Mo 1.62 -4.66 0.03", "Mo 1.17 -0.84 -0.02", "S 1.58 -2.77 1.60", "S 1.60 -2.74 -1.52", "S -4.80 -2.82 -1.52", "S -2.95 -0.04 1.54", "S -2.95 -0.09 -1.48"]}, "run_times": ["relaxation with r²SCAN+rVV10 in our DFT code (3 atoms): 6 s on 8 vCPUs (AMD EPYC).", "starting structures, relaxed by the learned potential PET-MAD-S 1.6 (81 atoms): 46 s on 4 vCPUs (AMD EPYC).", "r²SCAN+rVV10 relaxations in our DFT code, with searches for lower electronic states, 15 runs (81 to 82 atoms): 117 to 591 s each on 16 vCPUs (AMD EPYC, Intel Xeon).", "a search for resting places and paths, by the learned potential PET-MAD-S 1.6 (82 atoms): 1,542 s on 8 vCPUs (Intel Xeon).", "r²SCAN+rVV10 climbing elastic band in our DFT code, with a search for lower electronic states at its top, 2 runs (82 atoms): 1,304 to 2,198 s each on 16 vCPUs (AMD EPYC).", "single points in our DFT code, with searches for lower electronic states, by r²SCAN+rVV10, rev-vdW-DF2, RPBE, 4 runs (1 to 82 atoms): 229 to 3,234 s each on 16 vCPUs (AMD EPYC, Intel Xeon).", "HSE06+rVV10 single point in our DFT code, started from r²SCAN+rVV10's, with searches for lower electronic states, 2 runs (82 atoms): 1,454 to 2,599 s each on 16 vCPUs (AMD EPYC, Intel Xeon).", "single points in our DFT code, with searches for lower electronic states, by r²SCAN+rVV10 (81 atoms): 574 s on 16 vCPUs (Intel Xeon).", "HSE06+rVV10 single point in our DFT code, started from r²SCAN+rVV10's, with searches for lower electronic states, 2 runs (1 to 81 atoms): 45 s each on one H200.", "r²SCAN+rVV10 relaxation of the solid metal in our DFT code (1 atoms): 10 s on 8 vCPUs (AMD EPYC)."]}